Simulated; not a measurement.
{"property": "binding of a point defect to a dislocation", "host": "C", "host_structure": "diamond-cubic", "dislocation": "30° Shockley partial", "burgers_vector": "1/6⟨112⟩, 1.45 Å long", "line": "⟨110⟩", "glide_plane": "{111}", "form": "glide set, with its core atoms paired along the line", "defect": "interstitial N", "series": ["Interstitials at the 30° Shockley partial in diamond, by defect", "Interstitial N at the dislocations of diamond, by dislocation", "Interstitial N at the 30° Shockley partial in diamond-cubic elements, by host"], "definition": "The defect's energy in the perfect crystal less that at its best place found at the core, each over the same cell without it, so that a positive value means attraction. The defect is defined by the atoms added and removed, and may take any shape. The main value has the Fermi level at the middle of each method's own gap, and on each side the charge that HSE06 makes stable there, among those found. The cores' own bands keep their filling.", "cell": "A periodic cell of 576 atoms, 10.1 Å long along the line, has two straight dislocations of opposite sign, joined by a ribbon of intrinsic stacking fault. Each lies 11 Å from the nearest other, and the cell was strained to cancel its mean stress, except along the line. One dislocation takes the defect.", "method": "Plane-wave PAW DFT in our DFT code, at 0 K, with no vibrations or spin–orbit coupling. Every run has a cutoff of 330 eV (the middle of its fade, and below the program's default for many elements) and Gaussian smearing of 0.01 eV. r²SCAN relaxed the structures, at its own lattice. The values in HSE06 and a dielectric-dependent r²SCAN hybrid (17.3% exact exchange, which is 1/ε∞ in r²SCAN) are single points on those. Each supercell's energy follows our DFT code's search for lower electronic states, magnetic ones included. The reference is a perfect supercell of 576 atoms with the same length along the line. Forces are under 0.02 eV/Å, at the k-point (¼, ¼, ¼). Charged cells have Kumagai and Oba's correction, with r²SCAN's static permittivity (a mean of 5.8), and the two cells are aligned by the potential at the atoms farthest from the cores. A charge counts only where our own test finds its carriers bound to the defect, and not spread through the cell or along a core. A carrier that only a hybrid's own relaxation would trap is missed.", "search": "At the core the learned potential PET-MAD made 96 relaxations, from unlike hollows and other places and from random leaps. At each charge of the main search another learned potential relaxed 76 starts. In 152 more in all, the interstitial had changed places with a near atom. DFT relaxed 13 structures: the lowest of those, and at other charges its own lowest. The perfect crystal was searched likewise, with 3 in DFT.", "known_errors": "This kind of calculation missed its small check against measurements. In Si, r²SCAN binds neutral O 44% and neutral B 90% more strongly than measured, and neutral Au 53% more weakly, though measurements average over sites. A weaker check of sites, mostly against images of nitride alloys, passed with 9 of 10: in eight cases in GaN, AlN and diamond (four from one experiment) r²SCAN puts the solute on the observed side of the core, as its size alone would, and in GaN it picks the dislocation that gathers more Al, but not the one that gathers more Mg. Binding energies in other hosts, and the charge levels, are unchecked. In 15 repeats, a cell with 1.8 times the atoms changed r²SCAN's binding by 0.025 eV (3%) on average, and by up to 0.08 eV (20%) for a charged dopant in GaAs. In 5, a longer line changed it by 0.016 eV (1%) on average. In 29 random cases, two searches from different seeds, one twice as wide and neither with exchanges of atoms, gave main values within 0.05 eV in 25. For a vacancy and an interstitial in SiC they differed by 0.6 and 0.7 eV (19 and 66%). In 6 cases the energy at some charge differed by over 0.1 eV, so the other charges and the levels are less sure. On 67 bindings in 14 semiconductors, r²SCAN in VASP differed by 0.024 eV (2%) on average, and at most by 0.18 eV (43%), for Cu in InP. That leaves out five in which VASP ended in another spin state, and those in which it gave no value. In 58 tests of r²SCAN, PBEsol and RPBE on small cells, these settings gave forces within 0.5% of those at 600 eV with the default cores.", "charge": {"at_the_core": 0, "in_the_perfect_crystal": 0}, "binding_energy_eV": {"r²SCAN": 4.34, "HSE06": 4.37, "dielectric-dependent r²SCAN hybrid": 4.43}, "agreement": "All find attraction. They span 0.09 eV, or 2% of their mean size.", "by_charge": {"+1": {"r²SCAN at the core": "3 C at 1.26–1.44 Å, 0.0 μB", "r²SCAN in the perfect crystal": "3 C at 1.26–1.40 Å, 0.0 μB", "binding_eV": {"r²SCAN": 4.85, "HSE06": 4.88}}, "0": {"r²SCAN at the core": "3 C at 1.28–1.38 Å, 1.0 μB", "r²SCAN in the perfect crystal": "3 C at 1.27–1.38 Å, 1.0 μB", "binding_eV": {"r²SCAN": 4.34, "HSE06": 4.37}}, "−1": {"r²SCAN at the core": "2 C at 1.32–1.33 Å, 0.0 μB", "r²SCAN in the perfect crystal": "3 C at 1.27–1.38 Å, 0.0 μB", "binding_eV": {"r²SCAN": 5.24, "HSE06": 5.24}}, "−3": {"r²SCAN at the core": "leaves electrons in a band", "r²SCAN in the perfect crystal": "not calculated"}}, "charge_levels": {"about": "Transitions between the charges that count, in eV above the perfect crystal's valence edge, so with no shallow, hydrogen-like ones. HSE06 has only the charges that r²SCAN makes stable in or near its gap, at the core or in the crystal. The core's are given only within the window in which the clean core stays neutral, as judged by the clean array's bands and by opening a bond to trap two carriers. Here it's narrowed by a deeper trap, which separate runs found by relaxing a guest's charged form without the guest.", "r²SCAN": {"crystal's_gap": 4.38, "in_the_perfect_crystal": {"+1/0": 0.21, "0/−1": 3.47}, "window": [0.07, 3.77], "at_the_core": {"+1/0": 0.72, "0/−1": 2.57}, "binding_eV_with_the_Fermi_level_at_the_window's_ends": [4.85, 5.24]}, "HSE06": {"crystal's_gap": 5.29, "in_the_perfect_crystal": {"+1/0": 0.69, "0/−1": 4.01}, "window": [0.07, 4.58], "at_the_core": {"+1/0": 1.2, "0/−1": 3.14}, "binding_eV_with_the_Fermi_level_at_the_window's_ends": [4.88, 5.24]}}, "by_place": {"about": "r²SCAN's binding at each unlike place that it relaxed, with the charge −1 there and in the perfect crystal.", "columns": ["x from the core's middle (Å)", "y", "the clean site's volume (% over the crystal's)", "nearest atoms", "binding (eV)"], "rows": [[-0.3, -1.0, 7.1, "2 C at 1.32–1.33 Å", 5.24], [1.2, 0.4, 4.0, "3 C at 1.31–1.37 Å", 5.1], [0.4, 0.6, 2.4, "3 C at 1.35–1.41 Å", 4.52], [1.3, 0.0, 4.5, "3 C at 1.31–1.40 Å", 4.38], [-0.2, 1.0, 2.3, "3 C at 1.34–1.40 Å", 4.07]]}, "structures_in_r²SCAN": {"about": "Of the main states. Atoms are given in Å from the guest, with z along the line, and at the core y normal to {111}. The crystal's nearest neighbours are 1.54 Å apart. An interstitial's clean site is the six nearest atoms of the clean cell. A Löwdin charge depends on its basis, and suits only a comparison of the two places.", "clean_core": {"period_ang": 5.03, "in_5.03_ang_of_line": {"rings_of_3_4_5_or_7_atoms": {"5": 3}, "atoms_without_their_four_usual_neighbours": {}}, "shortest_and_longest_bonds_ang": {"C–C": [1.47, 1.71]}, "least_and_greatest_bond_angle_deg": [91, 125]}, "at_the_core": {"ang_from_the_core's_middle": 1.3, "side": "the extra half-plane's (compressed)", "clean_site's_Voronoi_volume_percent_over_the_crystal's": 4.0, "electron's_potential_energy_at_the_clean_site_over_the_far_atoms'_eV": 0.02, "nearest_atoms": "3 C at 1.28–1.38 Å", "host_atoms_that_moved_over_0.3_bonds": 1, "Lowdin_charge_e": -0.17, "moment_added_to_the_cell_muB": 1.0, "guest's_Hirshfeld_moment_muB": 0.1, "atoms": ["N 0.00 0.00 0.00", "C 0.21 -0.51 -1.16", "C -1.19 0.53 0.30", "C 1.01 0.41 0.84", "C 0.25 -0.16 2.02", "C 0.05 -1.93 -1.04", "C -1.10 0.50 1.88", "C -1.12 1.96 -0.23", "C 1.05 0.23 -2.02", "C 1.08 1.93 0.84", "C 0.08 -1.75 1.65", "C -2.42 -0.20 -0.06", "C 0.35 2.38 -0.40", "C 2.37 -0.23 0.59", "C 0.78 -2.31 0.36", "C 1.05 1.81 -1.75"]}, "in_the_perfect_crystal": {"nearest_atoms": "3 C at 1.27–1.38 Å", "host_atoms_that_moved_over_0.3_bonds": 1, "Lowdin_charge_e": -0.24, "moment_added_to_the_cell_muB": 1.0, "guest's_Hirshfeld_moment_muB": 0.06, "relaxation_volume_from_the_cell's_pressure_ang3": 10.1, "atoms": ["N 0.00 0.00 0.00", "C -1.04 0.73 0.00", "C 0.39 -0.27 -1.30", "C 0.39 -0.27 1.30", "C 0.26 -1.76 -1.30", "C 0.26 -1.76 1.30", "C 1.75 0.34 -1.30", "C 1.75 0.34 1.30", "C -0.68 2.10 0.00", "C -2.21 -0.06 0.00", "C 0.97 -2.25 0.00", "C 2.44 -0.16 0.00", "C -0.52 0.37 -2.46", "C -0.52 0.37 2.46", "C 0.87 2.41 0.00", "C -1.98 -1.62 0.00"]}}, "run_times": ["r²SCAN relaxation of the host alone in the dipole's cell, with a search for lower electronic states, in our DFT code (576 atoms): 303 s on 8 vCPUs (AMD EPYC).", "a search of a defect's sites and shapes, with the learned potential PET-MAD, 2 runs (576 atoms): 693 to 1,175 s each on 16 vCPUs (AMD EPYC).", "r²SCAN relaxation of the defect in the dipole's cell, with a search for lower electronic states, in our DFT code, 13 runs (577 atoms): 15 to 40 s each on one H100.", "relaxations with a learned potential, and not DFT, 16 runs (577 atoms): 8 to 33 s each on one shared H100.", "r²SCAN relaxation of the host after the guest has left, in the dipole's cell, with a search for lower electronic states, in our DFT code, 2 runs (576 atoms): 14 to 15 s each on one H100.", "HSE06 single point of the defect in the dipole's cell, with a search for lower electronic states, in our DFT code, 3 runs (577 atoms): 22 to 24 s each on one H100.", "HSE06 single point of the host alone in the dipole's cell, with a search for lower electronic states, in our DFT code (576 atoms): 27 s on one H200.", "r²SCAN relaxation of carriers that the clean core traps, in the dipole's cell, with a search for lower electronic states, in our DFT code, 2 runs (576 atoms): 332 to 744 s each on 8 vCPUs (AMD EPYC).", "dielectric-dependent r²SCAN hybrid single point of the defect in the dipole's cell, with a search for lower electronic states, in our DFT code (577 atoms): 28 s on one H100.", "dielectric-dependent r²SCAN hybrid single point of the host alone in the dipole's cell, with a search for lower electronic states, in our DFT code (576 atoms): 30 s on one H200.", "r²SCAN relaxation of the host alone in the perfect supercell, with a search for lower electronic states, in our DFT code (576 atoms): 261 s on 8 vCPUs (AMD EPYC).", "r²SCAN relaxation of the defect in the perfect supercell, with a search for lower electronic states, in our DFT code, 3 runs (577 atoms): 14 to 19 s each on one H100.", "HSE06 single point of the defect in the perfect supercell, with a search for lower electronic states, in our DFT code, 3 runs (577 atoms): 22 to 24 s each on one H100.", "HSE06 single point of the host alone in the perfect supercell, with a search for lower electronic states, in our DFT code (576 atoms): 25 s on one H200.", "dielectric-dependent r²SCAN hybrid single point of the defect in the perfect supercell, with a search for lower electronic states, in our DFT code (577 atoms): 26 s on one H100.", "dielectric-dependent r²SCAN hybrid single point of the host alone in the perfect supercell, with a search for lower electronic states, in our DFT code (576 atoms): 42 s on one H200."]}